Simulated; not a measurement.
{"formula": "NpFe2", "space_group": "Fd-3m", "property": "optical response and colour of a metal", "method": {"name": "r²SCAN", "program": "dft", "known_error": "In our tests on 21 metals, its reflectance near 633 nm missed the measured one by 4 percentage points in the median, but by 19 to 28 in copper, TiN and AuAl₂, and in an earlier test by 38 in VN."}, "notes": ["The spectrum is that of independent particles, without local fields or spin–orbit coupling. The free electrons' damping isn't calculated, but taken as 0.1 eV. The transitions between bands are smeared by 0.1 eV, and their lifetimes, which would smooth peaks and dips, are left out.", "A reflectance is a flat surface's at normal incidence, and the colour is that of its mirror reflection in daylight. They and ε are means over polarisations. The film is free-standing and has that mean ε, and the sunlight is AM1.5G. The sphere is far smaller than the wavelength, and a value for a range is a mean over photon energy. The dip is the lowest clear local minimum from 390 to 750 nm, and its place is only rough.", "These are the figures of the magnetic order that is given, and can change much with that order. The plasma energy and colour can be far off if the moments are false. Correlation, which makes the electrons of a narrow f band heavier, is left out, so the real plasma energies are probably lower. r²SCAN misplaces the f levels of Np, so the transitions from or to them are unreliable.", "The lowest plasmon is taken as the first energy at which ε₁ rises through zero with an ε₂ under 2, or under 5 if that zero is sharp. The strongest peak of energy loss can lie far higher. Over 8 eV ε₁ often grazes zero, so the plasmon can be many eV wide, and another zero could have counted. Its energy hasn't been tested against measurement.", "The remaining notes are on the crystal's structure and ground state.", "r²SCAN puts the magnetic metals Cr, Fe and Co too low in energy beside many of their compounds, so one that has been made can seem unstable, most of all where that element is among its competing phases.", "A partly filled 5f shell has several states in r²SCAN, and a calculation can end in one that is up to 0.1 eV per atom above the lowest, with another gap and another ranking of the magnetic orders. In our tests, r²SCAN's volumes for metals with moments on uranium, plutonium or americium ran from 6% too small to 15% too large.", "The ground state's moments on neptunium are the spins alone, without the orbital moments that spin–orbit coupling brings. The real moments on neptunium, and their order, may be quite different, and in many such metals they vanish.", "DFT can miss strong correlation in the 5f bands of neptunium, so the real states at the Fermi level may be quite different.", "r²SCAN can give a metal moments that are too large, or that the real one lacks, and can choose the wrong order."], "structure": {"origin_choice": 2, "cell": {"a": 7.228}, "sites": [["Np", "8a", 0.125, 0.125, 0.125], ["Fe", "16d", 0.5, 0.5, 0.5]], "relaxed_in": "r²SCAN", "starting_structure": "a calculated one from the Materials Project"}, "values": {"unscreened_plasma_energy_of_free_electrons_eV": 2.96, "lowest_plasmon_eV": 10.29, "interband_onset_eV": null, "reflectance_percent": {"450 nm": 55, "550 nm": 63, "633 nm": 60, "650 nm": 60}, "permittivity_at_633_nm": {"ε1": 0.3, "ε2": 30}, "dip_in_reflectance": {"wavelength_nm": 450, "reflectance_percent": 55}, "interband_ε2": {"0.5 eV": 57, "0.75 eV": 45, "1 eV": 48, "1.25 eV": 49, "1.5 eV": 44, "2 eV": 30, "3 eV": 20, "5 eV": 9.0}, "colour_CIELAB": {"L*": 82, "a*": -3, "b*": 5, "C*": 6}, "sunlight_absorbed_by_an_opaque_piece_percent": 38, "daylight_through_a_10_nm_film_percent": 15, "absorption_of_a_small_sphere_in_water_um2_per_um3": {"400 to 700 nm": 11, "700 to 1350 nm": 3.2}, "mean_interband_ε2_from_800_to_2500_nm": 48}, "ground_state": {"method": "r²SCAN", "program": "dft", "energy_above_hull_meV_per_atom": 16, "magnetic_order": "ferrimagnetic"}, "notes_on_the_results": {"notes": ["The mean ε₁ first rises through zero at 0.64 eV, but with an ε₂ of 51 that is too damped to count as a plasmon. The lowest zero that is sharp, or has little loss, is the plasmon at 10.29 eV.", "The mean ε₂ of the transitions between bands is already over 1 at 0.3 eV, the lowest energy that is looked at, so no onset is given. A clear window, in which it stays under 1 just above the plasmon, is looked for only where the plasmon lies under 5 eV.", "The absorption of a small sphere of it in water has no strong, clear peak between 0.5 and 5 eV, but rises to 57 μm² per μm³ by 5 eV. The sphere's plasmon needs ε₁ near −3.5 and a small ε₂."]}, "run_times": {"this_property": ["r²SCAN single point with independent-particle optics (6 atoms, 1,024 k-points, 74 empty bands, spin-polarised): 9.3 min on 4 vCPUs (AMD EPYC)."]}}